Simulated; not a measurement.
{"formula": "BaHgSe2", "space_group": "Pmc2_1", "property": "relaxed structure and ground state", "method": {"name": "r²SCAN", "program": "ABINIT 10.8.3", "in_general": "The crystal is relaxed with density functional theory in ABINIT, a plane-wave PAW code, using r²SCAN, a meta-GGA functional, with spin. DFT starts from a learned potential's guess (PET-MAD or PET-OMat) where that lies near the starting structure, and from the starting structure too where the guess goes far. A few collinear magnetic orders are tried wherever a moment survives, and the relaxation keeps the starting symmetry unless such an order lowers it. All this is at 0 K, for perfectly ordered crystals, without zero-point energy, spin–orbit coupling, a Hubbard U or long-range dispersion forces. ABINIT's PAW files are the JTH set, which was made with PBE."}, "structure": {"cell": {"a": 4.424, "b": 15.045, "c": 7.698}, "sites": [["Ba", "2a", 0, 0.1007, 0], ["Ba", "2a", 0, 0.3908, 0.3204], ["Hg", "2b", 0.5, 0.1429, 0.508], ["Hg", "2b", 0.5, 0.3523, 0.8393], ["Se", "2a", 0, 0.2248, 0.6191], ["Se", "2b", 0.5, 0.0173, 0.2768], ["Se", "2b", 0.5, 0.2609, 0.1082], ["Se", "2b", 0.5, 0.4697, 0.612]], "relaxed_in": "r²SCAN", "starting_structure": "a measured one from the Crystallography Open Database", "before_relaxation": {"space_group": "Pmc2_1", "cell": {"a": 4.358, "b": 14.881, "c": 7.59}, "sites": [["Ba", "2a", 0, 0.1017, 0], ["Ba", "2a", 0, 0.3917, 0.322], ["Hg", "2b", 0.5, 0.1423, 0.5058], ["Hg", "2b", 0.5, 0.3504, 0.8371], ["Se", "2a", 0, 0.2247, 0.6183], ["Se", "2b", 0.5, 0.0166, 0.2766], ["Se", "2b", 0.5, 0.2608, 0.1106], ["Se", "2b", 0.5, 0.4703, 0.612]]}}, "values": {"volume_Å3_per_atom": 32.02, "density_g_per_cm3": 6.43, "formation_energy_eV_per_atom": -1.343, "band_gap_eV": 1.16, "least_direct_gap_eV": 1.2, "magnetic_order": "none"}, "measured": ["Measured at 153 K: a = 4.358 Å, b = 14.881 Å and c = 7.590 Å (Li et al., Journal of the American Chemical Society, 2016; COD 4125072). The relaxed volume is 4.1% larger. In the measured cell, the relaxed fractional coordinates put every atom within 0.04 Å of its measured place."], "notes_on_the_results": {"notes": ["Relaxed BaHgSe₂: space group Pmc2_1, 16 atoms in the primitive cell, 32.02 Å³ per atom, 6.43 g/cm³", "Neighbours: Ba1 has 7 Se (4 at 3.32, 2 at 3.38 and 1 at 3.48 Å). Ba2 has 7 Se (4 at 3.37, 1 at 3.39 and 2 at 3.45 Å). Hg1 has 4 Se (1 at 2.60, 2 at 2.67 and 1 at 3.18 Å) [HgSe₄, with angles of 84, 98, 112 and 124°; 1 more Se at 3.55 Å]. Hg2 has 5 Se (2 at 2.48 to 2.49 and 3 at 3.38 to 3.40 Å, the nearest two 168° apart). Se1 has 4 Hg (2 at 2.67 and 2 at 3.38 Å, the nearest two 112° apart) and 2 Ba at 3.39 and 3.48 Å. Se2 and Se4 have 2 Hg (1 at 2.49 to 2.60 and 1 at 3.18 to 3.40 Å) and 4 Ba at 3.32 to 3.45 Å. Se3 has 1 Hg at 2.48 Å and 4 Ba (2 at 3.37 and 2 at 3.38 Å).", "Formation energy: −1.343 eV per atom, from bcc Ba (space group Im-3m), solid Hg (space group R-3m) and trigonal Se (space group P3_121).", "Magnetism: no moments survive from a start with parallel spins.", "Band gap (r²SCAN): 1.16 eV, indirect, from a point near k = (0.06, 0, 0) to the zone-boundary point k = (0, 0.5, 0). At their nearest, the two edges' k-points lie 0.22 Å⁻¹ apart. The least direct gap is 1.20 eV, at the zone-boundary point k = (0, 0.5, 0). Here k is in the reciprocal axes of the conventional cell."]}, "run_times": {"this_calculation": ["ABINIT, r²SCAN single point, 2 runs (16 atoms): 7.8 min (48 k-points) and 9.1 min (12 k-points, spin-polarised, light settings) on 16 vCPUs (AMD EPYC).", "The learned potential PET-OMat, finite-difference Hessian to precondition DFT's relaxation (16 atoms): 10 s on 4 vCPUs (AMD EPYC).", "ABINIT, r²SCAN relaxation (16 atoms, 12 k-points, 3 steps): 15 min on 16 vCPUs (AMD EPYC).", "ABINIT, r²SCAN single point with band energies (16 atoms, 24 k-points, bands at 45 k-points): 12 min on 16 vCPUs (AMD EPYC).", "Together these used 12 vCPU-hours."]}}